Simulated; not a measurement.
{"series": "Zr(CH3O)(MeCp)2(CH2)* → Zr(CH3O)(MeCp)2* + CH2* (MeCp is methylcyclopentadienyl, C6H7), on the clean faces of conductors", "what_changes": "the face", "about": "These values are gathered from the members' own records, and the series may have further members that aren't given here. A pair of members is compared in the methods that have both. The methods disagree on it if two put it in opposite orders, each by more than any stated margin, and it's otherwise too close to tell if one is within that margin. Signs are counted likewise. A percentage is null where the mean size is within the margin. Agreement between methods doesn't show that they're right.", "quantities": [{"quantity": "the reaction's energy, in eV", "methods_and_checks": ["Plane-wave PAW DFT. rev-vdW-DF2 made the structures and vibrations, from starts that learned potentials proposed, and r²SCAN+rVV10, optB88-vdW and RPBE are single points on those structures. optB88-vdW is close kin to rev-vdW-DF2, so their agreement shows little, and RPBE has no dispersion, so it binds large fragments too weakly. A star marks what is adsorbed. Each fragment is alone in its cell on a clean face, where a film that grows is crowded and rough. Energies are electronic, with no zero-point energy unless they say so. Against 9 binding energies of H, O and small molecules on Ru, Rh and Ir, derived from measurements, the mean absolute error was 0.33 eV (29% of the mean size) in rev-vdW-DF2, 0.49 (43%) in r²SCAN+rVV10, 0.33 (29%) in optB88-vdW and 0.29 (25%) in RPBE. In rev-vdW-DF2, all of them were too strong. RPBE's error is mostly that of NH₃ and two alkanes, which it binds too weakly or not at all. In rev-vdW-DF2, 7 differences between them of over 0.2 eV (0.61 on average) were 25% off, and 100% had the right sign. So rev-vdW-DF2 missed our pass mark (0.2 eV and 25%, with differences under 50% off and 85% right in sign). Trends between faces are barely tested. No measured case had a halogen, a precursor or a large ligand, or was on Mo or a compound. In all 26 whole reactions that were checked against tabulated enthalpies (of metal halides, carbonyls and RuO₄), all four methods put the way from the gaseous precursor to the film too far uphill, by a mean 1.6 to 1.9 eV a molecule (47% to 57% of the mean size). Their spread doesn't show this error, and how it's shared among the steps is unknown."], "members": [{"member": "D0₂₃-ZrAl₃(110)", "rev-vdW-DF2": -0.23, "r²SCAN+rVV10": -0.11, "optB88-vdW": -0.25, "RPBE": -0.41}, {"member": "ZrSi₂(021)", "rev-vdW-DF2": -0.02, "r²SCAN+rVV10": -0.04, "optB88-vdW": 0.06, "RPBE": 0.36}], "agreement": {"margin": 0.05, "all methods but RPBE": {"on_each_member's_sign": {"agree": 1, "disagree": 0, "too_close_to_tell": 1}, "on_each_pair's_order": {"agree": 1, "disagree": 0}}, "all methods": {"on_each_member's_sign": {"agree": 1, "disagree": 0, "too_close_to_tell": 1}, "on_each_pair's_order": {"agree": 1, "disagree": 0}}, "r²SCAN+rVV10 against rev-vdW-DF2": {"on_each_member's_sign": {"agree": 1, "disagree": 0, "too_close_to_tell": 1}, "on_each_pair's_order": {"agree": 1, "disagree": 0}, "mean_difference": 0.05, "mean_absolute_difference_as_percent_of_the_mean_size": 56.0, "mean_absolute_difference_in_changes_between_members_as_percent_of_their_mean_size": 66.7}, "optB88-vdW against rev-vdW-DF2": {"on_each_member's_sign": {"agree": 1, "disagree": 0, "too_close_to_tell": 1}, "on_each_pair's_order": {"agree": 1, "disagree": 0}, "mean_difference": 0.03, "mean_absolute_difference_as_percent_of_the_mean_size": 40.0, "mean_absolute_difference_in_changes_between_members_as_percent_of_their_mean_size": 47.6}, "RPBE against rev-vdW-DF2": {"on_each_member's_sign": {"agree": 1, "disagree": 0, "too_close_to_tell": 1}, "on_each_pair's_order": {"agree": 1, "disagree": 0}, "mean_difference": 0.1, "mean_absolute_difference_as_percent_of_the_mean_size": 224.0, "mean_absolute_difference_in_changes_between_members_as_percent_of_their_mean_size": 266.7}}}, {"quantity": "the barrier, as the rise from the reactants to the highest of them, the top and the products, in eV", "methods_and_checks": ["Plane-wave PAW DFT. rev-vdW-DF2 made the structures and vibrations, from starts that learned potentials proposed, and r²SCAN+rVV10, optB88-vdW and RPBE are single points on those structures. optB88-vdW is close kin to rev-vdW-DF2, so their agreement shows little, and RPBE has no dispersion, so it binds large fragments too weakly. A star marks what is adsorbed. Each fragment is alone in its cell on a clean face, where a film that grows is crowded and rough. Energies are electronic, with no zero-point energy unless they say so. Against 15 barriers of small molecules on Ru, Rh, Ir and NiAl, derived from measurements (three are those of functionals that match molecular beams, one of them RPBE), the mean absolute error was 0.41 eV (46% of the mean size) in rev-vdW-DF2, 0.50 (55%) in r²SCAN+rVV10, 0.35 (39%) in optB88-vdW and 0.16 (18%) in RPBE. On average rev-vdW-DF2 put the 7 from the gas 0.56 eV (77%) too low, the 5 splittings on the surface 0.29 eV (31%) too low and the 3 recombinations 0.28 eV (22%) too high. In rev-vdW-DF2, 29 differences between them of over 0.2 eV (0.87 on average) were 58% off, and 86% had the right sign. So rev-vdW-DF2 missed our pass mark (0.2 eV and 25%, with differences under 50% off and 85% right in sign). RPBE met it. Trends between faces are barely tested. No measured case had a halogen, a precursor or a large ligand, or was on Mo or a silicide. In all 26 whole reactions that were checked against tabulated enthalpies (of metal halides, carbonyls and RuO₄), all four methods put the way from the gaseous precursor to the film too far uphill, by a mean 1.6 to 1.9 eV a molecule (47% to 57% of the mean size). Their spread doesn't show this error, and how it's shared among the steps is unknown."], "members": [{"member": "D0₂₃-ZrAl₃(110)", "note": "On the lowest proposed path DFT found no saddle, and its products relaxed straight back to the reactants. The path may rise further, so the barrier is a lower bound for it.", "rev-vdW-DF2": 1.15, "r²SCAN+rVV10": 1.18, "optB88-vdW": 1.11, "RPBE": 1.0}, {"member": "ZrSi₂(021)", "rev-vdW-DF2": 0.68, "r²SCAN+rVV10": 0.71, "optB88-vdW": 0.7, "RPBE": 0.92}], "agreement": {"margin": 0.05, "all methods but RPBE": {"on_each_member's_sign": {"agree": 2, "disagree": 0}, "on_each_pair's_order": {"agree": 1, "disagree": 0}}, "all methods": {"on_each_member's_sign": {"agree": 2, "disagree": 0}, "on_each_pair's_order": {"agree": 1, "disagree": 0}}, "r²SCAN+rVV10 against rev-vdW-DF2": {"on_each_member's_sign": {"agree": 2, "disagree": 0}, "on_each_pair's_order": {"agree": 1, "disagree": 0}, "mean_difference": 0.03, "mean_absolute_difference_as_percent_of_the_mean_size": 3.3, "mean_absolute_difference_in_changes_between_members_as_percent_of_their_mean_size": 0.0}, "optB88-vdW against rev-vdW-DF2": {"on_each_member's_sign": {"agree": 2, "disagree": 0}, "on_each_pair's_order": {"agree": 1, "disagree": 0}, "mean_difference": -0.01, "mean_absolute_difference_as_percent_of_the_mean_size": 3.3, "mean_absolute_difference_in_changes_between_members_as_percent_of_their_mean_size": 12.8}, "RPBE against rev-vdW-DF2": {"on_each_member's_sign": {"agree": 2, "disagree": 0}, "on_each_pair's_order": {"agree": 1, "disagree": 0}, "mean_difference": 0.045, "mean_absolute_difference_as_percent_of_the_mean_size": 21.3, "mean_absolute_difference_in_changes_between_members_as_percent_of_their_mean_size": 83.0}}}]}